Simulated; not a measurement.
{"formula": "Nb3SBr7", "space_group": "P3m1", "property": "point defect", "of": {"defect": "S vacancy"}, "method": {"name": "r²SCAN+rVV10 supercell at one k-point, searched from several starting structures in PBEsol, corrected for its size, and set against HSE06's band edges", "program": "VASP 6.6.1, with our DFT code for the band edges and the permittivity, and pydefect 0.10.1 for the correction", "known_error": "Seven anion vacancies' levels were 0.6 eV from measured ones on average; formation energies were 0.5 eV off for Schottky and Frenkel pairs, nearly all in halides, and a like calculation of neutral oxygen vacancies was 0.8 eV off."}, "notes": ["Charges from +2 to −2 were calculated, in a supercell of 55 atoms whose images lie 9.5 Å apart. There, at one mean-value k-point, away from Γ, VASP relaxed eleven defect structures with PBEsol, and then, with r²SCAN+rVV10, the best at each charge that the defect held. A relaxation stops, often at its first step in the second functional, once it is predicted to gain under 4 meV more in the first or 8 meV in the second, and that gain is counted. One that runs out of steps may have up to 50 meV left. The size correction (after Kumagai and Oba) uses a static permittivity of 5.2 to 9.4 by axis.", "Br₂ is taken as no richer than at 1000 K and 1 bar, and all else is at 0 K."], "caution": "Some of these results are doubtful; see the notes after them.", "values": {"host_band_gap_eV": 1.6, "stable_charges": [1, 0], "transition_levels": [{"charges": "+1/0", "above_valence_band_eV": 0.48, "below_conduction_band_eV": 1.12}], "formation_energy_with_fermi_level_at_valence_band_top_eV": {"+2": 2.29, "+1": 1.46, "0": 1.95, "-1": 3.65}, "formation_energy_with_fermi_level_in_mid_gap_eV": 1.95, "growth_for_these_energies": {"favours_the_defect": "most", "chemical_potentials_from_elements_at_0_K_eV": {"S": -2.31}, "in_equilibrium_with": ["solid Nb₃Br₈ from the Materials Project", "solid Nb₁₄S₅ from the Materials Project"]}, "opposite_growth": {"chemical_potentials_from_elements_at_0_K_eV": {"S": -1.32}, "in_equilibrium_with": ["Br₂ gas at 1000 K and 1 bar", "solid Nb₂S₃ from our own calculations"], "adds_to_formation_energy_eV": 0.99}, "unpaired_electrons": {"+1": 1, "0": 0}, "capture_of_a_carrier": {"charge_before": 1, "captures": "electron", "zero_phonon_line_eV": 1.12, "relaxation_energy_eV": 0.23, "mean_phonon_energy_meV": 27, "huang_rhys_factor": 8.4, "classical_barrier_to_nonradiative_capture_eV": 0.86, "emission_peak_if_radiative_eV": 0.89, "emission_width_at_300_K_eV": 0.27}}, "structure": {"cell": {"a": 7.114, "c": 6.32}, "sites": [["Nb", "3d", 0.1347, 0.8653, 0], ["S", "1a", 0, 0, 0.2729], ["Br", "1b", "1/3", "2/3", 0.7775], ["Br", "3d", 0.5017, 0.4983, 0.2283], ["Br", "3d", 0.8308, 0.1692, 0.7324]], "relaxed_in": "r²SCAN+rVV10", "starting_structure": "a calculated one from the Materials Project"}, "ground_state": {"method": "r²SCAN+rVV10", "program": "our DFT code", "energy_above_hull_meV_per_atom": 0, "magnetic_order": "none"}, "notes_on_the_results": {"notes": ["Aligned by the mean electrostatic potential, HSE06's valence-band top lies 0.35 eV below r²SCAN+rVV10's, and its conduction-band bottom 0.31 eV above r²SCAN+rVV10's, whose gap is 0.94 eV with the supercell's settings. Unless it is said below, a deep level stays put while those edges move, so its depth changes by that edge's shift.", "No negative state was found to be stable in the gap (though the crossing (0/−1) lies only 0.10 eV inside the conduction band).", "At a charge of 0, its 3 nearest Nb (at first 2.39 Å away) move about 0.05 Å inwards. At a charge of +1, with one unpaired electron and 76% of the atoms' spin on three Nb, its 3 nearest Nb (at first 2.39 Å away) move by under 0.05 Å on average.", "At a charge of +1 the defect can capture an electron from the conduction-band bottom, which frees 1.12 eV. The atoms then move, by 1.8 amu^½ Å in mass-weighted distance, and give 0.23 eV to phonons, so the emission peaks at 0.89 eV. Of that relaxation, 0.05 eV is the correction for the cell's size, mostly for the ions' polarisation beyond it. The motion and its forces are only those within the cell. By the forces that set off that motion, the phonons' mean energy is 27 meV, and so the Huang–Rhys factor is 8.4. That makes the band 0.19 eV wide at half its height in the cold, and 0.27 eV at 300 K. The two states' parabolas cross 0.86 eV up, which is the classical barrier to capture without light. Any error in HSE06's gap passes into these energies. Stiff modes rule the phonons' mean energy, so the Huang–Rhys factor is a lower bound. In our tests in GaN, this method's emission peaks were 0.15 to 0.9 eV too low.", "At a charge of +2 and −1, where it isn't stable, the last carriers may be the band's own, which only so small a cell holds near the defect.", "The remaining notes are on the crystal's structure and ground state.", "At its size, the gap in r²SCAN+rVV10 is typically 20 to 40% too narrow, by our tests, and can be under half the real one."]}, "run_times": {"this_property": ["Our DFT code, r²SCAN single point, 2 runs (11 atoms): 9 s (48 k-points) and 15 s (162 k-points) on 4 vCPUs (AMD EPYC).", "Our DFT code, r²SCAN single point with band energies (11 atoms, 5×5×5 k-mesh, bands at 75 k-points): 10 s on 16 vCPUs (AMD EPYC).", "Our DFT code, r²SCAN single point with band energies (11 atoms, 5×5×5 k-mesh, bands at 29 k-points): 16 s on 4 vCPUs (AMD EPYC).", "Our DFT code, HSE06 single point with band energies (11 atoms, 80 k-points, bands at 1 k-point): 41 s on 16 vCPUs (AMD EPYC).", "Our DFT code, r²SCAN single point with band energies (11 atoms, 80 k-points, bands at 4 k-points): 9 s on 4 vCPUs (AMD EPYC).", "Our DFT code, r²SCAN DFPT Γ-point phonons, permittivity and Born charges with their ground state (11 atoms, 5×5×5 k-mesh, further k-points of its own for the field's response): 40 s on 16 vCPUs (AMD EPYC).", "pydefect, finite-size charge corrections, 13 runs: 2 to 3 s each on 4 vCPUs (AMD EPYC), summing to 30 s.", "Its runs, timed or not, include those on the perfect crystal, and any on an element, but not those behind its hull of competing phases."]}}